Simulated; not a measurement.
{"formula": "Ca3Zn9Ga2", "space_group": "Immm", "property": "optical response and colour of a metal", "method": {"name": "r²SCAN", "program": "dft", "known_error": "In our tests on 21 metals, its reflectance near 633 nm missed the measured one by 4 percentage points in the median, but by 19 to 28 in copper, TiN and AuAl₂, and in an earlier test by 38 in VN."}, "notes": ["The spectrum is that of independent particles, without local fields or spin–orbit coupling. The free electrons' damping isn't calculated, but taken as 0.1 eV. The transitions between bands are smeared by 0.1 eV, and their lifetimes, which would smooth peaks and dips, are left out.", "A reflectance is a flat surface's at normal incidence, and the colour is that of its mirror reflection in daylight. They and ε are means over polarisations. The film is free-standing and has that mean ε, and the sunlight is AM1.5G. The sphere is far smaller than the wavelength, and a value for a range is a mean over photon energy.", "The lowest plasmon is taken as the first energy at which ε₁ rises through zero with an ε₂ under 2, or under 5 if that zero is sharp. The strongest peak of energy loss can lie far higher. Over 8 eV ε₁ often grazes zero, so the plasmon can be many eV wide, and another zero could have counted. Its energy hasn't been tested against measurement."], "values": {"unscreened_plasma_energy_of_free_electrons_eV": 5.0, "least_unscreened_plasma_energy_over_polarisations_eV": 4.41, "polarisation_of_plasmon_and_onset": "along a", "lowest_plasmon_eV": 12.06, "interband_onset_eV": null, "reflectance_percent": {"450 nm": 69, "550 nm": 68, "633 nm": 68, "650 nm": 68}, "permittivity_at_633_nm": {"ε1": -13, "ε2": 23}, "interband_ε2": {"0.5 eV": 78, "0.75 eV": 81, "1 eV": 52, "1.25 eV": 32, "1.5 eV": 32, "2 eV": 22, "3 eV": 9.5, "5 eV": 4.7}, "plasmonic_quality_−ε1/ε2_at_633_nm": 0.55, "colour_CIELAB": {"L*": 86, "a*": -1, "b*": 0, "C*": 1}, "sunlight_absorbed_by_an_opaque_piece_percent": 28, "daylight_through_a_10_nm_film_percent": 19, "width_of_hyperbolic_range_eV": 0.0, "absorption_of_a_small_sphere_in_water_um2_per_um3": {"400 to 700 nm": 14, "700 to 1350 nm": 3.5}, "mean_interband_ε2_from_800_to_2500_nm": 54}, "structure": {"cell": {"a": 4.279, "b": 9.375, "c": 12.753}, "sites": [["Ca", "2a", 0, 0, 0], ["Ca", "4i", 0, 0, 0.3031], ["Zn", "2d", 0.5, 0, 0.5], ["Zn", "8l", 0, 0.2811, 0.1324], ["Zn", "8l", 0, 0.3619, 0.3333], ["Ga", "4h", 0, 0.2053, 0.5]], "relaxed_in": "r²SCAN", "starting_structure": "a calculated one from the Alexandria database"}, "ground_state": {"method": "r²SCAN", "program": "dft", "energy_above_hull_meV_per_atom": 52, "magnetic_order": "none"}, "notes_on_the_results": {"notes": ["The free electrons' plasma energy is 5.00 eV (5.7 along a, 4.8 along b and 4.4 along c). The plasmon is given for light polarised along a, where the crystal conducts best. With the transitions between bands, the lowest plasmon lies at 12.06 eV, where that polarisation's ε₁ rises through zero and ε₂, with the free electrons' part, is 0.54.", "For light polarised along a, the ε₂ of the transitions between bands is already over 1 at 0.3 eV, the lowest energy that is looked at, so no onset is given. A clear window, in which it stays under 1 just above the plasmon, is looked for only where the plasmon lies under 5 eV.", "At 633 nm, depending on the polarisation, it reflects 68% along a, 70% along b and 67% along c, a contrast of 3 points.", "The absorption of a small sphere of it in water has no strong, clear peak between 0.5 and 5 eV, but rises to 113 μm² per μm³ by 5 eV. The sphere's plasmon needs ε₁ near −3.5 and a small ε₂."]}, "run_times": {"this_property": ["r²SCAN single point with independent-particle optics (14 atoms, 288 k-points, 144-point k-mesh for the optics, 174 bands, k·p interpolation between the k-points): 2.4 min on 4 vCPUs (Intel Xeon)."]}}